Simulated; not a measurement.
{"formula": "Y2ZnO4", "space_group": "C2/m", "property": "point defect", "of": {"defect": "Zn vacancy"}, "method": {"name": "r²SCAN supercell at one k-point, searched from several starting structures in PBEsol, corrected for its size, and set against HSE06's band edges", "program": "VASP 6.6.1, with our DFT code for the band edges and the permittivity, and pydefect 0.10.1 for the correction", "known_error": "This sort of defect wasn't checked systematically, but donors' levels deeper than 0.1 eV were 0.4 eV from measured ones on average, and anion vacancies' 0.6 eV, and localised holes were up to 0.8 eV too deep; formation energies were 0.5 eV off for Schottky and Frenkel pairs, nearly all in halides, and a like calculation of neutral oxygen vacancies was 0.8 eV off."}, "notes": ["Charges from +2 to −2 were calculated, in a supercell of 70 atoms whose images lie 9.7 Å apart. There, at one mean-value k-point, away from Γ, VASP relaxed 26 defect structures with PBEsol, and then, with r²SCAN, the best at each charge that the defect held. A relaxation stops, often at its first step in the second functional, once it is predicted to gain under 4 meV more in the first or 8 meV in the second, and that gain is counted. One that runs out of steps may have up to 50 meV left. The size correction (after Kumagai and Oba) uses a static permittivity of 11 to 25 by axis.", "Each charge's spin was chosen at a k-point that splits degenerate levels, and in PBEsol unless another came close there, so a higher one may be the true one. Only the nearest neighbours are listed, so longer bonds may be left out. HSE06 often makes so wide a gap too narrow, by a few tenths of an eV or, in the widest, by over 2 eV, so levels may lie further from one edge or both than is given, and one just inside the true gap may be missed. The edges' error also passes into the formation energies of charged states, and of those with a shallow or localised carrier.", "The remaining notes are on the crystal's structure and ground state.", "The gap in r²SCAN is typically 20 to 30% too narrow, by our tests."], "caution": "Some of these results are doubtful; see the notes after them.", "values": {"host_band_gap_eV": 4.63, "stable_charges": null, "transition_levels": [{"charges": "+2/+1", "above_valence_band_eV": 0.85, "below_conduction_band_eV": 3.78}, {"charges": "+1/0", "above_valence_band_eV": null, "below_conduction_band_eV": null}, {"charges": "0/-1", "above_valence_band_eV": null, "below_conduction_band_eV": null}, {"charges": "-1/-2", "above_valence_band_eV": 1.67, "below_conduction_band_eV": 2.96, "kind": "hole localised at the defect"}], "formation_energy_with_fermi_level_at_valence_band_top_eV": {"+2": 0.55, "+1": 1.4, "0": null, "-1": 3.9, "-2": 5.57}, "formation_energy_with_fermi_level_in_mid_gap_eV": 0.94, "growth_for_these_energies": {"favours_the_defect": "most", "chemical_potentials_from_elements_at_0_K_eV": {"Zn": -2.17}, "in_equilibrium_with": ["the phases into which the crystal would decompose, in its place", "O₂ gas at 1000 K and 1 bar", "solid ZnO from the Materials Project"]}, "opposite_growth": {"chemical_potentials_from_elements_at_0_K_eV": {"Zn": 0.0}, "in_equilibrium_with": ["the phases into which the crystal would decompose, in its place", "elemental Zn"], "adds_to_formation_energy_eV": 2.17}, "unpaired_electrons": {"+2": 2, "+1": 1, "0": 0, "-1": 1, "-2": 0}, "capture_of_a_carrier": {"charge_before": -1, "captures": "electron", "zero_phonon_line_eV": 2.96, "relaxation_energy_eV": 1.19, "mean_phonon_energy_meV": 45, "huang_rhys_factor": 26.2, "classical_barrier_to_nonradiative_capture_eV": 0.66, "emission_peak_if_radiative_eV": 1.78, "emission_width_at_300_K_eV": 0.65}}, "structure": {"cell": {"a": 13.357, "b": 3.541, "c": 9.724, "beta": 121.08}, "sites": [["Y", "4i", 0.1132, 0, 0.4517], ["Y", "4i", 0.3433, 0, 0.1874], ["Zn", "4i", 0.349, 0, 0.7898], ["O", "4i", 0.0809, 0, 0.6544], ["O", "4i", 0.2548, 0, 0.3677], ["O", "4i", 0.298, 0, 0.9326], ["O", "4i", 0.4546, 0, 0.7211]], "relaxed_in": "r²SCAN", "starting_structure": "a guess, made by putting other elements into another crystal's structure, and relaxing or resizing it with learned potentials"}, "ground_state": {"method": "r²SCAN", "program": "our DFT code", "energy_above_hull_meV_per_atom": 63, "magnetic_order": "none"}, "notes_on_the_results": {"notes": ["Aligned by the mean electrostatic potential, HSE06's valence-band top lies 0.76 eV below r²SCAN's, and its conduction-band bottom 0.33 eV above r²SCAN's, whose gap is 3.53 eV with the supercell's settings. Unless it is said below, a deep level stays put while those edges move, so its depth changes by that edge's shift.", "The charges' crossing (+1/−2) lies 1.39 eV above the valence-band top. At the level (−1/−2) the hole is localised on a single O (one with 3 Y neighbours). Its energy is taken from the orbital that it empties, in the distorted cell with that orbital filled, since r²SCAN would spread it out, and moves with the valence-band top from r²SCAN to HSE06.", "At a charge of −2, its 2 nearest O (at first 1.84 Å away) move about 0.15 Å outwards. At a charge of +1, with one unpaired electron and 96% of the atoms' spin on two O, one O atom nearby moves 2.3 Å, into the empty site, and then has 1 O at 1.36 Å. At a charge of +2, with two unpaired electrons and 88% of the atoms' spin on two O, one O atom nearby moves 2.1 Å, into the empty site, and then has 1 O at 1.24 Å. At a charge of −1 the defect has the localised hole. 77% of its orbital is on one O. The O's 3 bonds to Y, of 2.13 to 2.22 Å, lengthen by between 0.14 and 0.19 Å.", "At a charge of 0 it or the atoms near it can rearrange, but the best such structure that was found misses being stable by 0.38 eV where it comes nearest: one O atom nearby moves 2.2 Å, into the empty site, and then has 1 O at 1.50 Å.", "These energies put the crystal 63 meV per atom above its competing phases of other formulas, so it is taken as level with them, which narrows the chemical potentials' range or fixes them.", "At a charge of −1 the defect can capture an electron from the conduction-band bottom, which frees 2.96 eV. The atoms then move, by 2.7 amu^½ Å in mass-weighted distance, and give 1.19 eV to phonons, so the emission peaks at 1.78 eV. Of that relaxation, 0.40 eV is the correction for the cell's size, mostly for the ions' polarisation beyond it. The motion and its forces are only those within the cell. By the forces that set off that motion, the phonons' mean energy is 45 meV, and so the Huang–Rhys factor is 26. That makes the band 0.55 eV wide at half its height in the cold, and 0.65 eV at 300 K. The two states' parabolas cross 0.66 eV up, which is the classical barrier to capture without light. Any error in HSE06's gap passes into these energies. Stiff modes rule the phonons' mean energy, so the Huang–Rhys factor is a lower bound. The electron is taken from its band's edge, though by this method it first traps itself in this crystal, by 0.98 eV, which would lower the zero-phonon line by as much. In our tests in GaN, this method's emission peaks were 0.15 to 0.9 eV too low.", "At a charge of −2 at least one starting structure didn't settle, or rearranged the whole cell, and is left out. At a charge of 0 or above, the vacancy's holes can bond the anions around it in many ways. So further starting structures brought those anions together, or moved one towards the empty site. The most promising new structures, if any, were also relaxed in r²SCAN, and count where it finds them clearly lower. A still lower one isn't ruled out.", "The closed shell at a charge of 0 came out unstable beside a stable open one, from whose structure it wasn't started. So a lower form or spin of it may have been missed, and its energy and levels aren't settled. With the Fermi level at the conduction-band bottom, Y on Zn's site and a distant vacancy of Y together cost 1.3 eV less, so there this vacancy may turn into such a pair. By this method a hole also traps itself in the perfect crystal, by 0.57 eV, so no more than the rest of its depth binds it to the defect.", "These numbers aren't settled, and are only for information. The charges that came out stable are +2, +1, −1 and −2. With the Fermi level at the valence-band top, the formation energy came out at 3.04 eV at a charge of 0. Counted from the valence-band top, the runs put the level (+1/−1) at 1.25 eV.", "O₂ is taken as no richer than at 1000 K and 1 bar, and all else is at 0 K. With the Fermi level less than 1.85 eV below the conduction-band bottom its energy is below zero, so it would form until it had pushed the Fermi level back. No growth is in equilibrium with so unstable a crystal. Its own atoms' chemical potentials are on average 0.06 eV higher than those that are used, and one element's may be many times that, which would shift the formation energies, but not the levels."]}, "run_times": {"this_property": ["Our DFT code, r²SCAN single point (14 atoms, 54 k-points): 9 s on 4 vCPUs (Intel Xeon).", "Our DFT code, HSE06 single point with band energies (14 atoms, 36 k-points, bands at 2 k-points): 43 s on 16 vCPUs (Intel Xeon).", "Our DFT code, r²SCAN single point with band energies (14 atoms, 108 k-points, bands at 4 k-points): 16 s on 4 vCPUs (Intel Xeon).", "Our DFT code, r²SCAN DFPT Γ-point phonons, permittivity and Born charges with their ground state (14 atoms, 54 k-points, further k-points of its own for the field's response): 34 s on 16 vCPUs (AMD EPYC).", "pydefect, finite-size charge corrections, 29 runs: 2 to 7 s each on 4 vCPUs, summing to 85 s.", "Its runs, timed or not, include those on the perfect crystal, and any on an element, but not those behind its hull of competing phases."]}}